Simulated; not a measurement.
{"formula": "KNaEuTaO5", "space_group": "P4/nmm", "property": "effective masses", "method": {"name": "r²SCAN without spin–orbit coupling or phonons, as the bare bands' conductivity masses, averaged over each edge's carriers at 300 K", "program": "The DFT code and BoltzTraP2 26.3.1", "known_error": "We have no test on magnets or on bands as narrow as its electrons' and holes', whose masses depend strongly on the functional, and whose real carriers often hop as small polarons."}, "notes": ["A carrier's mass is the harmonic mean over directions.", "The distance to the next band is the least at one k-point, among the states within 0.1 eV of the edge.", "Spin–orbit coupling on its heavy atoms can change the masses markedly.", "The moments are held in their order, which a real crystal may have lost at 300 K. Another order, even of nearly the same energy, can halve or double a heavy mass.", "Values are capped at 50 mₑ. A heavier mass is only rough, and the interpolation's noise can make it far too light.", "The remaining notes are on the crystal's structure and ground state.", "r²SCAN puts Eu's filled 4f levels too high, which narrows the gap of a compound of divalent Eu or closes it, and its volume can be 5% too small. It also binds trivalent Eu too weakly, by about 0.6 eV for each Eu atom beyond its usual error, in our test against measurement.", "Beside the open 4f shell of trivalent Ce, Eu or Yb, the gap in r²SCAN usually opens at the 4f levels, and was 4 to 8 times too narrow in our tests on five oxides.", "r²SCAN can choose the wrong magnetic order, or give one to a crystal that really has none."], "caution": "Some of these results are doubtful; see the notes after them.", "values": {"electron_mass_mₑ": 13, "electron_masses_by_direction_mₑ": {"in the ab plane": 8.6, "along c": "over 50"}, "electron_density_of_states_mass_mₑ": 11, "effective_density_of_conduction_states_at_300_K_per_cm3": 8.8e+20, "conduction_bottom_at": "A", "distance_to_the_next_conduction_band_of_its_spin_eV": 3.67, "hole_mass_mₑ": 5.8, "hole_masses_by_direction_mₑ": {"in the ab plane": 3.9, "along c": "over 50"}, "hole_density_of_states_mass_mₑ": 10, "effective_density_of_valence_states_at_300_K_per_cm3": 8.3e+20, "valence_top_at": "R", "distance_to_the_next_valence_band_of_its_spin_eV": 0.0}, "structure": {"origin_choice": 2, "cell": {"a": 5.683, "c": 8.214}, "sites": [["K", "2a", 0.75, 0.25, 0], ["Na", "2c", 0.25, 0.25, 0.242], ["Eu", "2b", 0.75, 0.25, 0.5], ["Ta", "2c", 0.25, 0.25, 0.7404], ["O", "2c", 0.25, 0.25, 0.9649], ["O", "8j", 0.0185, 0.0185, 0.6693]], "relaxed_in": "r²SCAN", "starting_structure": "a measured one from the Crystallography Open Database"}, "ground_state": {"method": "r²SCAN", "program": "dft", "energy_above_hull_meV_per_atom": 0, "magnetic_order": "antiferromagnetic"}, "notes_on_the_results": {"notes": ["Electrons, whose edge lies at A: 8.57 mₑ in the ab plane and 1100 along c, with a harmonic mean of 12.8. Their density-of-states mass, with all bands and valleys, is 10.7 mₑ. At the edge's own wavevector, the next band of its spin lies 3.95 eV higher. Among the states within 0.1 eV of the edge, that vertical distance falls to about 3.67 eV.", "Holes, whose edge lies at R: 3.85 mₑ in the ab plane and 730 along c, with a harmonic mean of 5.76. Their density-of-states mass, with all bands and valleys, is 10.3 mₑ. At the edge's own wavevector, the next band of its spin lies 0.21 eV lower. Among the states within 0.1 eV of the edge, that vertical distance falls to zero.", "The gap of these bands, 0.82 eV, is well under HSE06's, 3.52, so their edges may be other states than the real ones, or have other shapes.", "The remaining notes are on the crystal's structure and ground state.", "Its Eu has a moment of about 6 μB, which marks it as trivalent, or nearly so. The real trivalent ion has no moment in its ground state, since its orbital moment, which is left out here, cancels its spin. r²SCAN also puts its one empty majority-spin 4f level at or just above the Fermi level, which closes any real gap or makes it far too narrow."]}, "run_times": {"this_property": ["r²SCAN single point with band energies, 6 runs (18 atoms, 150 k-points, spin-polarised): from 18 s (bands at 1 k-point) to 79 s (bands at 320 k-points) on 16 vCPUs, summing to 4.5 min.", "BoltzTraP2, band interpolation and Boltzmann transport (18 atoms, 8 bands, 231 irreducible k-points): 5 s on 4 vCPUs (AMD EPYC).", "Together these used 73 vCPU-minutes."]}}